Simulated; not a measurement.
{"formula": "YCo(CN)6", "space_group": "P6_3/mmc", "property": "Bader charges", "method": {"name": "r²SCAN, with Bader's analysis of the density", "program": "our DFT code", "known_error": "In our tests on over 100 crystals, our DFT code's and VASP's mean charges of an element differed by 0.01 e in the median, and by about 0.3 e at most, in perchlorates, where our DFT code's match a calculation with all the electrons."}, "notes": ["A Bader charge is not an oxidation state: in a salt it's usually smaller, and in an alloy it also counts how the atoms share the space.", "Our own script averages the atoms' charges, and gives any maximum of the density on a bond between two like atoms of a non-metal or metalloid to those atoms.", "The remaining notes are on the crystal's structure and ground state.", "The gap in r²SCAN is typically 20 to 30% too narrow, by our tests.", "r²SCAN puts the magnetic metals Cr, Fe and Co too low in energy beside many of their compounds, so this crystal's energy above the hull may be too high."], "values": {"mean_charges_e": {"Y": 2.36, "Co": 1.02, "C": 0.95, "N": -1.51}, "mean_basin_volumes_Å3": {"Y": 13.9, "Co": 7.7, "C": 10.4, "N": 21.8}}, "structure": {"cell": {"a": 7.413, "c": 13.001}, "sites": [["Y", "2c", "1/3", "2/3", 0.25], ["Co", "2a", 0, 0, 0], ["C", "12k", 0.1183, 0.2366, 0.0833], ["N", "12k", 0.191, 0.382, 0.136]], "relaxed_in": "r²SCAN", "starting_structure": "a calculated one from the Materials Cloud three-dimensional crystals database, as copied in the data set Massive Atomic Diversity"}, "ground_state": {"method": "r²SCAN", "program": "our DFT code", "energy_above_hull_meV_per_atom": 235, "magnetic_order": "none"}, "notes_on_the_results": {"notes": ["The basins leave out 31% of the cell, where the density is under 0.001 electrons per bohr³."]}, "run_times": {"this_property": ["Our DFT code, r²SCAN single point with Bader charges (28 atoms, 75 k-points): 50 s on 4 vCPUs (AMD EPYC)."]}}